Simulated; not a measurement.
{"formula": "CrP5O15", "space_group": "Pc", "property": "refractive index and optical absorption", "method": {"name": "r²SCAN+U+rVV10 by independent particles, moved to HSE06's gap, without excitons, local fields, phonons or spin–orbit coupling", "program": "dft", "known_error": "We have no test on magnets, and in our tests on 54 other crystals with direct gaps over 1.2 eV, it missed the refractive index measured below the gap by 3% on average."}, "notes": ["HSE06 can hold up moments and open a false gap in a compound that is really a metal, as many with one d electron or a mixed valence are.", "The onsets share the error of HSE06's gap. In our tests on 44 magnetic insulators of 3d metals, HSE06 missed the measured gap, mostly an edge of absorption, by 0.7 eV on average, and was usually too wide.", "The remaining notes are on the crystal's structure and ground state.", "In our tests on oxides, the gap in r²SCAN with a U missed measured ones by 0.5 eV on average, and was about as often too wide as too narrow.", "r²SCAN+U+rVV10 can choose the wrong magnetic order, or give one to a crystal that really has none."], "caution": "Some of these results are doubtful; see the notes after them.", "structure": {"cell": {"a": 5.046, "b": 9.142, "c": 12.81, "beta": 109.25}, "sites": [["Cr", "2a", 0.0098, -0.0069, 0.0012], ["P", "2a", 0.0051, 0.0263, 0.7508], ["P", "2a", 0.4496, 0.1805, 0.9236], ["P", "2a", 0.2761, 0.4693, 0.8269], ["P", "2a", 0.4249, 0.4851, 0.6268], ["P", "2a", 0.5748, 0.1943, 0.5823], ["O", "2a", 0.044, 0.0532, 0.1553], ["O", "2a", 0.1432, 0.4891, 0.0434], ["O", "2a", 0.2678, 0.1345, 0.8006], ["O", "2a", 0.3648, 0.3766, 0.3626], ["O", "2a", 0.2699, 0.1678, 0.5618], ["O", "2a", 0.3271, 0.1193, 1.0053], ["O", "2a", 0.4154, 0.3538, 0.919], ["O", "2a", 0.3963, 0.4114, 0.7351], ["O", "2a", 0.6153, 0.3673, 0.5945], ["O", "2a", 0.574, 0.3695, 0.1498], ["O", "2a", 0.7028, 0.1393, 0.5004], ["O", "2a", 0.7523, 0.1547, 0.9416], ["O", "2a", 0.9631, 0.5305, 0.2925], ["O", "2a", 0.7506, 0.1402, 0.7044], ["O", "2a", 0.9657, 0.059, 0.3438]], "relaxed_in": "r²SCAN+U+rVV10 (U = 1 eV on Cr)", "starting_structure": "a calculated one from the Materials Project"}, "values": {"refractive_index_at_long_wavelengths": 1.73, "electronic_permittivity": 3.01, "refractive_index_at_589_nm": 1.58, "refractive_index_at_589_nm_by_polarisation": {"along b": 1.41, "at 13° from c": 1.57, "at 32° from a": 1.77}, "birefringence_at_long_wavelengths": 0.181, "birefringence_at_589_nm": 0.355, "abbe_number": null, "onset_of_direct_absorption_at_1_per_μm_eV": 1.68, "onset_above_band_gap_eV": 0.06, "onset_of_direct_absorption_at_10_per_μm_eV": 1.7, "direct_absorption_at_589_nm_per_μm": 2.5, "efficiency_of_an_ideal_solar_cell_0.5_μm_thick_by_direct_absorption_percent": 22.0}, "ground_state": {"method": "r²SCAN+U+rVV10", "program": "dft", "energy_above_hull_meV_per_atom": 121, "magnetic_order": "antiferromagnetic"}, "notes_on_the_results": {"notes": ["Every transition is moved up by 1.44 eV, which makes the least direct gap 1.68 eV, as in HSE06. The band gap in HSE06 is 1.62 eV, and without phonons nothing is absorbed between the two.", "The transition across r²SCAN+U+rVV10's least direct gap is forbidden or nearly so: its Kane energy 2|p|²/m is under 0.01 eV. No transition at that point up to 3.0 eV higher has a mean Kane energy of 1 eV. But absorption is strong just above that gap, so the transition across the least direct gap doesn't describe the edge.", "Up to 9 eV, the mean ε₂, smoothed by 0.1 eV, has 5 peaks, of which the lowest in energy and the most prominent are 1.6 at 1.8 eV, 1.4 at 3.2 eV, 1.5 at 3.7 eV and 1.1 at 8.0 eV.", "Light of 589 nm lies above the direct gap, so the index there is the real part of a complex one, which we haven't tested and which can change fast with the wavelength. The mean index rises by 0.2621 from 656 to 486 nm, for an Abbe number of 2.2, which doesn't count, since the crystal absorbs at or near those wavelengths.", "Sunlight (AM1.5G) offers 24.8 mA/cm² above the band gap of 1.62 eV, of which a film 500 nm thick on a mirror, with no reflection at its front, absorbs 18.1 by direct transitions. With only the radiative loss of a perfect absorber with that gap, a film's efficiency would be 22.0%. That is as uncertain as the absorption near the edge.", "The shift exceeds the gap that it corrects, so the strength of the absorption near the edge is uncertain. Where that absorption is strong, the index is uncertain too, even at long wavelengths. In a magnet one shift for all transitions is crude, and those within an ion's own shell, which colour many such crystals, are missing. Local fields would lower the index and the absorption most for light polarised perpendicular to its layers. In our tests on four layered semiconductors, that index less the one within the layers was 0.2 to 0.6 too high, so a large birefringence may be half the real one, and a small one many times too small or of the wrong sign.", "The remaining notes are on the crystal's structure and ground state.", "The crystal's relaxation moved far from the starting structure."]}, "run_times": {"this_property": ["HSE06 single point with band energies (84 atoms, 6 k-points, bands at 3 k-points, spin-polarised): 6.5 min on 32 vCPUs (Intel Xeon).", "r²SCAN+U+rVV10 single point with independent-particle optics (84 atoms, 48 k-points, 519 bands, k·p interpolation between the k-points, spin-polarised): 12 min on 16 vCPUs (Intel Xeon).", "r²SCAN+U+rVV10 single point with independent-particle optics (84 atoms, 48 k-points, 1 k-point for the optics, 115 empty bands, spin-polarised): 28 min on 16 vCPUs (Intel Xeon).", "Together these used 14 vCPU-hours."]}}